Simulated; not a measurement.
{"formula": "La2PdPt4Sb3", "space_group": "P-4m2", "property": "Mössbauer parameters", "of": {"nucleus": "121Sb"}, "method": {"name": "r²SCAN", "program": "dft", "known_error": "In our tests its isomer shifts missed 16 measured ones by 0.5 mm/s on average, and its quadrupole couplings missed 83 measured ones of various elements, three of them Sb's, by 10% in the median."}, "notes": ["The parameters are for atoms at rest. Velocities are for the γ ray of 37.13 keV. The coupling is eQVzz, for the ground level's tabulated quadrupole moment Q of −543 mb (Stone, IAEA, INDC(NDS)-0833, 2021). A site's number counts its element's sites in the structure's order.", "The isomer shift is against InSb, from the density at the nucleus by a straight line that is fitted to the measured shifts of 16 sites. In our tests that line put InSb itself at +0.47 mm/s, and not at zero. How well it ranks similar crystals hasn't been tested.", "Spin–orbit coupling is left out, which can move the gradients at and beside Pt and Sb. In our tests it moved some heavy elements' by next to nothing, and Bi's in Bi₂Se₃ by over half."], "caution": "Some of these results are doubtful; see the notes after them.", "structure": {"cell": {"a": 4.553, "c": 10.634}, "sites": [["La", "2g", 0, 0.5, 0.2459], ["Pd", "1a", 0, 0, 0], ["Pt", "1c", 0.5, 0.5, 0.5], ["Pt", "1d", 0, 0, 0.5], ["Pt", "2g", 0, 0.5, 0.8698], ["Sb", "1b", 0.5, 0.5, 0], ["Sb", "2g", 0, 0.5, 0.6295]], "relaxed_in": "r²SCAN", "starting_structure": "a calculated one from the Alexandria database"}, "values": {"sites": {"Sb1": {"isomer_shift_mm_per_s": 1.34, "quadrupole_coupling_mm_per_s": 0.43, "Vzz_1e21_V_per_m2": -0.97, "asymmetry": 0, "Vzz_axis": "along c"}, "Sb2": {"isomer_shift_mm_per_s": 2.39, "quadrupole_coupling_mm_per_s": 0.44, "Vzz_1e21_V_per_m2": -1.01, "asymmetry": 0.07, "Vzz_axis": "along c (towards a neighbouring Pt)"}}, "mean_isomer_shift_mm_per_s": 2.04}, "ground_state": {"method": "r²SCAN", "program": "dft", "energy_above_hull_meV_per_atom": 40, "magnetic_order": "none"}, "notes_on_the_results": {"notes": ["At Sb1, a coarser mesh of k-points changes the quadrupole coupling by 0.03 mm/s.", "By Löwdin's projections, Sb1's valence shell holds 1.58 s and 3.54 p electrons, of which the p orbital along the axis of Vzz holds 1.16 electrons, and the two across it 1.19 each on average; Sb2's valence shell holds 1.53 s and 3.50 p electrons, of which the p orbital along the axis of Vzz holds 1.14 electrons, and the two across it 1.18 each on average. These counts move charge from anions to cations, so they compare only between sites with like neighbours, and to about 0.03 electron. In our tests an imbalance of under 0.2 electron followed the gradient poorly. In a few test crystals an s electron was worth about −19 mm/s of shift, and a p electron +1."]}, "run_times": {"this_property": ["r²SCAN single point with electric field gradients (10 atoms, 1,800 k-points): 31 s on 16 vCPUs (AMD EPYC).", "r²SCAN single point with electric field gradients (10 atoms, 800 k-points): 52 s on 4 vCPUs (AMD EPYC).", "r²SCAN single point (10 atoms, 384 k-points): 41 s on 4 vCPUs (AMD EPYC).", "Together these used 14 vCPU-minutes."]}}